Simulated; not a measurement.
{"series": "A molecule breaks one of a surface atom's bonds (the etchant: HF; the proton's relay: none; the surface: Ge(110), with one H on each top Ge atom; the site: 1; the atom's end groups: F; the atom's bonds to the solid: 3; the kind of bond: one to the solid)", "what_changes": "the bond", "about": "These values are gathered from the members' own records, and the series may have further members that aren't given here. A pair of members is compared in the methods that have both. The methods disagree on it if two put it in opposite orders, each by more than any stated margin, and it's otherwise too close to tell if one is within that margin. Signs are counted likewise. A percentage is null where the mean size is within the margin. Agreement between methods doesn't show that they're right.", "quantities": [{"quantity": "the barrier from the lowest earlier minimum on the surface to the saddle, in eV", "methods_and_checks": ["Plane-wave PAW DFT on slabs in VASP 6.6.1, with no zero-point terms. A learned potential proposed the structures, r²SCAN+rVV10 converged them, and any other method is a single point on those. Where 17 saddles from the same search were set against experiments, mostly for small molecules on silicon and metals, r²SCAN+rVV10's energy from the gas was off by 0.38 eV on average (70% of their mean size), and too low in 16. Against seven measured activation energies of eliminations from silanes, halodisilanes and germanes in the gas, r²SCAN+rVV10 with zero-point terms was off by 0.18 eV on average (8%), and missed our mark on the changes between like reactions (0.28 eV off, or about 100% of their mean size). On those molecules ωB97M-V (7%) and CCSD(T) (5%) met our marks. The highest step of one atom's removal didn't predict the measured activation energies of eight whole etches of Si and SiO₂, and missed our mark. Three of those, all by halogens or their atoms, had a stage for which no path to a stable product was found, and the other five were off by 0.8 eV on average (about 80%). These checks, and any counts of repeated searches, are from calculations in our DFT code, another code. The quickest 26 of 28 steps that were searched afresh in both codes had the same sort of outcome, though in one a search found only a part of the path. Their r²SCAN+rVV10 barriers and other energies differed by a mean 0.018 eV (under 2%), and by at most 0.05 eV but for two reaction energies (0.13 and 0.28 eV), whose searches probably found different products. The other 2 weren't compared. RPBE has no dispersion term, so can put a state that dispersion binds, as it does a large adsorbed molecule, far too high. The methods' agreement is therefore also counted without it. A value “on a cluster” is a hybrid's on the slab, corrected to the named method on a cluster that is cut from it, and so isn't independent of that hybrid's."], "members": [{"member": "to *Ge (a back bond)", "r²SCAN+rVV10": 1.77, "HSE06-D3(BJ)": 1.9, "rev-vdW-DF2": 1.63, "RPBE": 1.74, "ωB97M-V on a cluster": 1.95}, {"member": "to *GeH (a chain bond)", "r²SCAN+rVV10": 1.99, "HSE06-D3(BJ)": 2.22, "rev-vdW-DF2": 1.93, "RPBE": 2.19, "ωB97M-V on a cluster": 2.27}], "agreement": {"margin": 0.03, "all methods but RPBE and ωB97M-V on a cluster": {"on_each_member's_sign": {"agree": 2, "disagree": 0}, "on_each_pair's_order": {"agree": 1, "disagree": 0}}, "all methods": {"on_each_member's_sign": {"agree": 2, "disagree": 0}, "on_each_pair's_order": {"agree": 1, "disagree": 0}}, "HSE06-D3(BJ) against r²SCAN+rVV10": {"on_each_member's_sign": {"agree": 2, "disagree": 0}, "on_each_pair's_order": {"agree": 1, "disagree": 0}, "mean_difference": 0.18, "mean_absolute_difference_as_percent_of_the_mean_size": 9.6, "mean_absolute_difference_in_changes_between_members_as_percent_of_their_mean_size": 45.5}, "rev-vdW-DF2 against r²SCAN+rVV10": {"on_each_member's_sign": {"agree": 2, "disagree": 0}, "on_each_pair's_order": {"agree": 1, "disagree": 0}, "mean_difference": -0.1, "mean_absolute_difference_as_percent_of_the_mean_size": 5.3, "mean_absolute_difference_in_changes_between_members_as_percent_of_their_mean_size": 36.4}, "RPBE against r²SCAN+rVV10": {"on_each_member's_sign": {"agree": 2, "disagree": 0}, "on_each_pair's_order": {"agree": 1, "disagree": 0}, "mean_difference": 0.085, "mean_absolute_difference_as_percent_of_the_mean_size": 6.1, "mean_absolute_difference_in_changes_between_members_as_percent_of_their_mean_size": 104.5}, "ωB97M-V on a cluster against r²SCAN+rVV10": {"on_each_member's_sign": {"agree": 2, "disagree": 0}, "on_each_pair's_order": {"agree": 1, "disagree": 0}, "mean_difference": 0.23, "mean_absolute_difference_as_percent_of_the_mean_size": 12.2, "mean_absolute_difference_in_changes_between_members_as_percent_of_their_mean_size": 45.5}}}, {"quantity": "the largest rise on the whole way from the reactants to the products, any desorption included, in eV", "methods_and_checks": ["Plane-wave PAW DFT on slabs in VASP 6.6.1, with no zero-point terms. A learned potential proposed the structures, r²SCAN+rVV10 converged them, and any other method is a single point on those. Where 17 saddles from the same search were set against experiments, mostly for small molecules on silicon and metals, r²SCAN+rVV10's energy from the gas was off by 0.38 eV on average (70% of their mean size), and too low in 16. Against seven measured activation energies of eliminations from silanes, halodisilanes and germanes in the gas, r²SCAN+rVV10 with zero-point terms was off by 0.18 eV on average (8%), and missed our mark on the changes between like reactions (0.28 eV off, or about 100% of their mean size). On those molecules ωB97M-V (7%) and CCSD(T) (5%) met our marks. The highest step of one atom's removal didn't predict the measured activation energies of eight whole etches of Si and SiO₂, and missed our mark. Three of those, all by halogens or their atoms, had a stage for which no path to a stable product was found, and the other five were off by 0.8 eV on average (about 80%). These checks, and any counts of repeated searches, are from calculations in our DFT code, another code. The quickest 26 of 28 steps that were searched afresh in both codes had the same sort of outcome, though in one a search found only a part of the path. Their r²SCAN+rVV10 barriers and other energies differed by a mean 0.018 eV (under 2%), and by at most 0.05 eV but for two reaction energies (0.13 and 0.28 eV), whose searches probably found different products. The other 2 weren't compared. RPBE has no dispersion term, so can put a state that dispersion binds, as it does a large adsorbed molecule, far too high. The methods' agreement is therefore also counted without it. A value “on a cluster” is a hybrid's on the slab, corrected to the named method on a cluster that is cut from it, and so isn't independent of that hybrid's."], "members": [{"member": "to *Ge (a back bond)", "r²SCAN+rVV10": 1.77, "HSE06-D3(BJ)": 1.9, "rev-vdW-DF2": 1.63, "RPBE": 1.74, "ωB97M-V on a cluster": 1.95}, {"member": "to *GeH (a chain bond)", "r²SCAN+rVV10": 1.99, "HSE06-D3(BJ)": 2.22, "rev-vdW-DF2": 1.93, "RPBE": 2.19, "ωB97M-V on a cluster": 2.27}], "agreement": {"margin": 0.03, "all methods but RPBE and ωB97M-V on a cluster": {"on_each_member's_sign": {"agree": 2, "disagree": 0}, "on_each_pair's_order": {"agree": 1, "disagree": 0}}, "all methods": {"on_each_member's_sign": {"agree": 2, "disagree": 0}, "on_each_pair's_order": {"agree": 1, "disagree": 0}}, "HSE06-D3(BJ) against r²SCAN+rVV10": {"on_each_member's_sign": {"agree": 2, "disagree": 0}, "on_each_pair's_order": {"agree": 1, "disagree": 0}, "mean_difference": 0.18, "mean_absolute_difference_as_percent_of_the_mean_size": 9.6, "mean_absolute_difference_in_changes_between_members_as_percent_of_their_mean_size": 45.5}, "rev-vdW-DF2 against r²SCAN+rVV10": {"on_each_member's_sign": {"agree": 2, "disagree": 0}, "on_each_pair's_order": {"agree": 1, "disagree": 0}, "mean_difference": -0.1, "mean_absolute_difference_as_percent_of_the_mean_size": 5.3, "mean_absolute_difference_in_changes_between_members_as_percent_of_their_mean_size": 36.4}, "RPBE against r²SCAN+rVV10": {"on_each_member's_sign": {"agree": 2, "disagree": 0}, "on_each_pair's_order": {"agree": 1, "disagree": 0}, "mean_difference": 0.085, "mean_absolute_difference_as_percent_of_the_mean_size": 6.1, "mean_absolute_difference_in_changes_between_members_as_percent_of_their_mean_size": 104.5}, "ωB97M-V on a cluster against r²SCAN+rVV10": {"on_each_member's_sign": {"agree": 2, "disagree": 0}, "on_each_pair's_order": {"agree": 1, "disagree": 0}, "mean_difference": 0.23, "mean_absolute_difference_as_percent_of_the_mean_size": 12.2, "mean_absolute_difference_in_changes_between_members_as_percent_of_their_mean_size": 45.5}}}, {"quantity": "the saddle's energy from the gas, in eV", "methods_and_checks": ["Plane-wave PAW DFT on slabs in VASP 6.6.1, with no zero-point terms. A learned potential proposed the structures, r²SCAN+rVV10 converged them, and any other method is a single point on those. Where 17 saddles from the same search were set against experiments, mostly for small molecules on silicon and metals, r²SCAN+rVV10's energy from the gas was off by 0.38 eV on average (70% of their mean size), and too low in 16. Against seven measured activation energies of eliminations from silanes, halodisilanes and germanes in the gas, r²SCAN+rVV10 with zero-point terms was off by 0.18 eV on average (8%), and missed our mark on the changes between like reactions (0.28 eV off, or about 100% of their mean size). On those molecules ωB97M-V (7%) and CCSD(T) (5%) met our marks. The highest step of one atom's removal didn't predict the measured activation energies of eight whole etches of Si and SiO₂, and missed our mark. Three of those, all by halogens or their atoms, had a stage for which no path to a stable product was found, and the other five were off by 0.8 eV on average (about 80%). These checks, and any counts of repeated searches, are from calculations in our DFT code, another code. The quickest 26 of 28 steps that were searched afresh in both codes had the same sort of outcome, though in one a search found only a part of the path. Their r²SCAN+rVV10 barriers and other energies differed by a mean 0.018 eV (under 2%), and by at most 0.05 eV but for two reaction energies (0.13 and 0.28 eV), whose searches probably found different products. The other 2 weren't compared. RPBE has no dispersion term, so can put a state that dispersion binds, as it does a large adsorbed molecule, far too high. The methods' agreement is therefore also counted without it. A value “on a cluster” is a hybrid's on the slab, corrected to the named method on a cluster that is cut from it, and so isn't independent of that hybrid's."], "members": [{"member": "to *Ge (a back bond)", "r²SCAN+rVV10": 1.33, "HSE06-D3(BJ)": 1.5, "rev-vdW-DF2": 1.24, "RPBE": 1.56, "ωB97M-V on a cluster": 1.57}, {"member": "to *GeH (a chain bond)", "r²SCAN+rVV10": 1.54, "HSE06-D3(BJ)": 1.81, "rev-vdW-DF2": 1.51, "RPBE": 1.97, "ωB97M-V on a cluster": 1.86}], "agreement": {"margin": 0.03, "all methods but RPBE and ωB97M-V on a cluster": {"on_each_member's_sign": {"agree": 2, "disagree": 0}, "on_each_pair's_order": {"agree": 1, "disagree": 0}}, "all methods": {"on_each_member's_sign": {"agree": 2, "disagree": 0}, "on_each_pair's_order": {"agree": 1, "disagree": 0}}, "HSE06-D3(BJ) against r²SCAN+rVV10": {"on_each_member's_sign": {"agree": 2, "disagree": 0}, "on_each_pair's_order": {"agree": 1, "disagree": 0}, "mean_difference": 0.22, "mean_absolute_difference_as_percent_of_the_mean_size": 15.3, "mean_absolute_difference_in_changes_between_members_as_percent_of_their_mean_size": 47.6}, "rev-vdW-DF2 against r²SCAN+rVV10": {"on_each_member's_sign": {"agree": 2, "disagree": 0}, "on_each_pair's_order": {"agree": 1, "disagree": 0}, "mean_difference": -0.06, "mean_absolute_difference_as_percent_of_the_mean_size": 4.2, "mean_absolute_difference_in_changes_between_members_as_percent_of_their_mean_size": 28.6}, "RPBE against r²SCAN+rVV10": {"on_each_member's_sign": {"agree": 2, "disagree": 0}, "on_each_pair's_order": {"agree": 1, "disagree": 0}, "mean_difference": 0.33, "mean_absolute_difference_as_percent_of_the_mean_size": 23.0, "mean_absolute_difference_in_changes_between_members_as_percent_of_their_mean_size": 95.2}, "ωB97M-V on a cluster against r²SCAN+rVV10": {"on_each_member's_sign": {"agree": 2, "disagree": 0}, "on_each_pair's_order": {"agree": 1, "disagree": 0}, "mean_difference": 0.28, "mean_absolute_difference_as_percent_of_the_mean_size": 19.5, "mean_absolute_difference_in_changes_between_members_as_percent_of_their_mean_size": 38.1}}}, {"quantity": "the adsorption energy, in eV", "methods_and_checks": ["Plane-wave PAW DFT on slabs in VASP 6.6.1, with no zero-point terms. A learned potential proposed the structures, r²SCAN+rVV10 converged them, and any other method is a single point on those. Where 17 saddles from the same search were set against experiments, mostly for small molecules on silicon and metals, r²SCAN+rVV10's energy from the gas was off by 0.38 eV on average (70% of their mean size), and too low in 16. Against seven measured activation energies of eliminations from silanes, halodisilanes and germanes in the gas, r²SCAN+rVV10 with zero-point terms was off by 0.18 eV on average (8%), and missed our mark on the changes between like reactions (0.28 eV off, or about 100% of their mean size). On those molecules ωB97M-V (7%) and CCSD(T) (5%) met our marks. The highest step of one atom's removal didn't predict the measured activation energies of eight whole etches of Si and SiO₂, and missed our mark. Three of those, all by halogens or their atoms, had a stage for which no path to a stable product was found, and the other five were off by 0.8 eV on average (about 80%). These checks, and any counts of repeated searches, are from calculations in our DFT code, another code. The quickest 26 of 28 steps that were searched afresh in both codes had the same sort of outcome, though in one a search found only a part of the path. Their r²SCAN+rVV10 barriers and other energies differed by a mean 0.018 eV (under 2%), and by at most 0.05 eV but for two reaction energies (0.13 and 0.28 eV), whose searches probably found different products. The other 2 weren't compared. RPBE has no dispersion term, so can put a state that dispersion binds, as it does a large adsorbed molecule, far too high. The methods' agreement is therefore also counted without it. A value “on a cluster” is a hybrid's on the slab, corrected to the named method on a cluster that is cut from it, and so isn't independent of that hybrid's."], "members": [{"member": "to *Ge (a back bond)", "r²SCAN+rVV10": -0.43, "HSE06-D3(BJ)": -0.4, "rev-vdW-DF2": -0.39, "RPBE": -0.18, "ωB97M-V on a cluster": -0.38}, {"member": "to *GeH (a chain bond)", "r²SCAN+rVV10": -0.45, "HSE06-D3(BJ)": -0.41, "rev-vdW-DF2": -0.42, "RPBE": -0.22, "ωB97M-V on a cluster": -0.41}], "agreement": {"margin": 0.03, "all methods but RPBE and ωB97M-V on a cluster": {"on_each_member's_sign": {"agree": 2, "disagree": 0}, "on_each_pair's_order": {"agree": 0, "disagree": 0, "too_close_to_tell": 1}}, "all methods": {"on_each_member's_sign": {"agree": 2, "disagree": 0}, "on_each_pair's_order": {"agree": 0, "disagree": 0, "too_close_to_tell": 1}}, "HSE06-D3(BJ) against r²SCAN+rVV10": {"on_each_member's_sign": {"agree": 2, "disagree": 0}, "on_each_pair's_order": {"agree": 0, "disagree": 0, "too_close_to_tell": 1}, "mean_difference": 0.035, "mean_absolute_difference_as_percent_of_the_mean_size": 8.0, "mean_absolute_difference_in_changes_between_members_as_percent_of_their_mean_size": null}, "rev-vdW-DF2 against r²SCAN+rVV10": {"on_each_member's_sign": {"agree": 2, "disagree": 0}, "on_each_pair's_order": {"agree": 0, "disagree": 0, "too_close_to_tell": 1}, "mean_difference": 0.035, "mean_absolute_difference_as_percent_of_the_mean_size": 8.0, "mean_absolute_difference_in_changes_between_members_as_percent_of_their_mean_size": null}, "RPBE against r²SCAN+rVV10": {"on_each_member's_sign": {"agree": 2, "disagree": 0}, "on_each_pair's_order": {"agree": 0, "disagree": 0, "too_close_to_tell": 1}, "mean_difference": 0.24, "mean_absolute_difference_as_percent_of_the_mean_size": 54.5, "mean_absolute_difference_in_changes_between_members_as_percent_of_their_mean_size": null}, "ωB97M-V on a cluster against r²SCAN+rVV10": {"on_each_member's_sign": {"agree": 2, "disagree": 0}, "on_each_pair's_order": {"agree": 0, "disagree": 0, "too_close_to_tell": 1}, "mean_difference": 0.045, "mean_absolute_difference_as_percent_of_the_mean_size": 10.2, "mean_absolute_difference_in_changes_between_members_as_percent_of_their_mean_size": null}}}, {"quantity": "the reaction energy, in eV", "methods_and_checks": ["Plane-wave PAW DFT on slabs in VASP 6.6.1, with no zero-point terms. A learned potential proposed the structures, r²SCAN+rVV10 converged them, and any other method is a single point on those. Where 17 saddles from the same search were set against experiments, mostly for small molecules on silicon and metals, r²SCAN+rVV10's energy from the gas was off by 0.38 eV on average (70% of their mean size), and too low in 16. Against seven measured activation energies of eliminations from silanes, halodisilanes and germanes in the gas, r²SCAN+rVV10 with zero-point terms was off by 0.18 eV on average (8%), and missed our mark on the changes between like reactions (0.28 eV off, or about 100% of their mean size). On those molecules ωB97M-V (7%) and CCSD(T) (5%) met our marks. The highest step of one atom's removal didn't predict the measured activation energies of eight whole etches of Si and SiO₂, and missed our mark. Three of those, all by halogens or their atoms, had a stage for which no path to a stable product was found, and the other five were off by 0.8 eV on average (about 80%). These checks, and any counts of repeated searches, are from calculations in our DFT code, another code. The quickest 26 of 28 steps that were searched afresh in both codes had the same sort of outcome, though in one a search found only a part of the path. Their r²SCAN+rVV10 barriers and other energies differed by a mean 0.018 eV (under 2%), and by at most 0.05 eV but for two reaction energies (0.13 and 0.28 eV), whose searches probably found different products. The other 2 weren't compared. RPBE has no dispersion term, so can put a state that dispersion binds, as it does a large adsorbed molecule, far too high. The methods' agreement is therefore also counted without it. A value “on a cluster” is a hybrid's on the slab, corrected to the named method on a cluster that is cut from it, and so isn't independent of that hybrid's."], "members": [{"member": "to *Ge (a back bond)", "r²SCAN+rVV10": -0.05, "HSE06-D3(BJ)": 0.13, "rev-vdW-DF2": -0.01, "RPBE": 0.15, "ωB97M-V on a cluster": -0.01}, {"member": "to *GeH (a chain bond)", "r²SCAN+rVV10": 0.36, "HSE06-D3(BJ)": 0.56, "rev-vdW-DF2": 0.47, "RPBE": 0.96, "ωB97M-V on a cluster": 0.4}], "agreement": {"margin": 0.03, "all methods but RPBE and ωB97M-V on a cluster": {"on_each_member's_sign": {"agree": 1, "disagree": 1}, "on_each_pair's_order": {"agree": 1, "disagree": 0}}, "all methods": {"on_each_member's_sign": {"agree": 1, "disagree": 1}, "on_each_pair's_order": {"agree": 1, "disagree": 0}}, "HSE06-D3(BJ) against r²SCAN+rVV10": {"on_each_member's_sign": {"agree": 1, "disagree": 1}, "on_each_pair's_order": {"agree": 1, "disagree": 0}, "mean_difference": 0.19, "mean_absolute_difference_as_percent_of_the_mean_size": 92.7, "mean_absolute_difference_in_changes_between_members_as_percent_of_their_mean_size": 4.9}, "rev-vdW-DF2 against r²SCAN+rVV10": {"on_each_member's_sign": {"agree": 1, "disagree": 0, "too_close_to_tell": 1}, "on_each_pair's_order": {"agree": 1, "disagree": 0}, "mean_difference": 0.075, "mean_absolute_difference_as_percent_of_the_mean_size": 36.6, "mean_absolute_difference_in_changes_between_members_as_percent_of_their_mean_size": 17.1}, "RPBE against r²SCAN+rVV10": {"on_each_member's_sign": {"agree": 1, "disagree": 1}, "on_each_pair's_order": {"agree": 1, "disagree": 0}, "mean_difference": 0.4, "mean_absolute_difference_as_percent_of_the_mean_size": 195.1, "mean_absolute_difference_in_changes_between_members_as_percent_of_their_mean_size": 97.6}, "ωB97M-V on a cluster against r²SCAN+rVV10": {"on_each_member's_sign": {"agree": 1, "disagree": 0, "too_close_to_tell": 1}, "on_each_pair's_order": {"agree": 1, "disagree": 0}, "mean_difference": 0.04, "mean_absolute_difference_as_percent_of_the_mean_size": 19.5, "mean_absolute_difference_in_changes_between_members_as_percent_of_their_mean_size": 0.0}}}]}